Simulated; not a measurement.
{"formula": "La2In2Ga", "space_group": "C2/m", "property": "optical response and colour of a metal", "method": {"name": "r²SCAN", "program": "dft", "known_error": "In our tests on 21 metals, its reflectance near 633 nm missed the measured one by 4 percentage points in the median, but by 19 to 28 in copper, TiN and AuAl₂, and in an earlier test by 38 in VN."}, "notes": ["The spectrum is that of independent particles, without local fields or spin–orbit coupling. The free electrons' damping isn't calculated, but taken as 0.1 eV. The transitions between bands are smeared by 0.1 eV, and their lifetimes, which would smooth peaks and dips, are left out.", "A reflectance is a flat surface's at normal incidence, and the colour is that of its mirror reflection in daylight. They and ε are means over polarisations. The film is free-standing and has that mean ε, and the sunlight is AM1.5G. The sphere is far smaller than the wavelength, and a value for a range is a mean over photon energy.", "r²SCAN misplaces the f levels of La, so the transitions from or to them are unreliable.", "The lowest plasmon is taken as the first energy at which ε₁ rises through zero with an ε₂ under 2, or under 5 if that zero is sharp. The strongest peak of energy loss can lie far higher. Over 8 eV ε₁ often grazes zero, so the plasmon can be many eV wide, and another zero could have counted. Its energy hasn't been tested against measurement."], "values": {"unscreened_plasma_energy_of_free_electrons_eV": 2.1, "least_unscreened_plasma_energy_over_polarisations_eV": 1.86, "polarisation_of_plasmon_and_onset": "in the direction in which the crystal conducts best", "lowest_plasmon_eV": 12.02, "interband_onset_eV": null, "reflectance_percent": {"450 nm": 49, "550 nm": 49, "633 nm": 49, "650 nm": 49}, "permittivity_at_633_nm": {"ε1": 2.7, "ε2": 17}, "interband_ε2": {"0.5 eV": 46, "0.75 eV": 37, "1 eV": 28, "1.25 eV": 24, "1.5 eV": 20, "2 eV": 17, "3 eV": 11, "5 eV": 8.5}, "colour_CIELAB": {"L*": 76, "a*": -1, "b*": 1, "C*": 2}, "sunlight_absorbed_by_an_opaque_piece_percent": 48, "daylight_through_a_10_nm_film_percent": 26, "width_of_hyperbolic_range_eV": 0.0, "absorption_of_a_small_sphere_in_water_um2_per_um3": {"400 to 700 nm": 17, "700 to 1350 nm": 5.9}, "mean_interband_ε2_from_800_to_2500_nm": 30}, "structure": {"cell": {"a": 11.977, "b": 4.659, "c": 12.258, "beta": 121.27}, "sites": [["La", "4i", 0.0509, 0, 0.3433], ["La", "4i", 0.1957, 0, 0.0966], ["In", "4i", 0.3631, 0, 0.4271], ["In", "4i", 0.4936, 0, 0.1191], ["Ga", "4i", 0.2434, 0, 0.7028]], "relaxed_in": "r²SCAN", "starting_structure": "a calculated one from the Alexandria database"}, "ground_state": {"method": "r²SCAN", "program": "dft", "energy_above_hull_meV_per_atom": 55, "magnetic_order": "none"}, "notes_on_the_results": {"notes": ["The free electrons' plasma energy is 2.10 eV (2.3 at 9° from a, 2.1 along b and 1.9 nearly perpendicular to the ab plane). The plasmon is given for light polarised in the direction in which the crystal conducts best. That polarisation's ε₁ first rises through zero at 0.58 eV, but with an ε₂ of 37 that is too damped to count as a plasmon. The lowest zero that is sharp, or has little loss, is the plasmon at 12.02 eV.", "For light polarised in the direction in which the crystal conducts best, the ε₂ of the transitions between bands is already over 1 at 0.3 eV, the lowest energy that is looked at, so no onset is given. A clear window, in which it stays under 1 just above the plasmon, is looked for only where the plasmon lies under 5 eV.", "At 633 nm, depending on the polarisation, the reflectance runs from 48 to 51%, a contrast of 3 points.", "The absorption of a small sphere of it in water has no strong, clear peak between 0.5 and 5 eV, but rises to 61 μm² per μm³ by 5 eV. The sphere's plasmon needs ε₁ near −3.5 and a small ε₂.", "From 0.95 eV to 1.63 eV, ε₁ is negative for one polarisation and positive for another, and that is the widest of several such stretches. But to count as hyperbolic it has to be larger in size than ε₂ in both, and no such range is 0.05 eV wide. Within that stretch it comes nearest at 1.28 eV, where ε is −1.8 + 25i at 19° from c and 7.4 + 21i along b."]}, "run_times": {"this_property": ["r²SCAN single point with independent-particle optics (10 atoms, 240 k-points, 190 bands, k·p interpolation between the k-points): 82 s on 16 vCPUs (AMD EPYC)."]}}